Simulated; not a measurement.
{"formula": "LuCu2Si2", "space_group": "I4/mmm", "property": "surface energy and work function", "of": {"face": "(0 0 1)", "terminations": ["2 Cu, with Si at 1.33 Å beneath it as cut", "Si, with Lu at 1.16 Å beneath it as cut"]}, "method": {"name": "r²SCAN on a slab", "program": "dft", "known_error": "In our r²SCAN tests, work functions were 0.2 eV too low on average and up to 0.7 (37 faces of 16 crystals), and five elements' mean surface energies within 21% of measurement; compounds' are untested."}, "notes": ["The surface stress is rough: in our test on one face of a metal, it went from 0.8 to 1.9 N/m with the mesh and the thickness.", "The cut breaks 26.4 Cu–Si (2.35 Å) and 26.4 Lu–Cu (3.15 Å) bonds per nm², for the two new faces together.", "The slab's two sides differ, so its energy and stress are their means, and any pair of numbers is in the order of the terminations.", "The slab is bare and stoichiometric. A learned potential (PET-OMat) chose its cut and starting positions, from which r²SCAN relaxed it, with its middle held. A reconstruction may have been missed, and no other thickness was tried."], "values": {"mean_surface_energy_J_per_m2": 1.97, "work_function_eV": [4.18, 5.04], "mean_tensile_surface_stress_averaged_over_directions_N_per_m": 1.0, "outer_atoms_move_out_from_slab_middle_A": [{"Cu": -0.18}, {"Si": 0.05}]}, "structure": {"cell": {"a": 3.889, "c": 9.936}, "sites": [["Lu", "2a", 0, 0, 0], ["Cu", "4d", 0, 0.5, 0.25], ["Si", "4e", 0, 0, 0.3837]], "relaxed_in": "r²SCAN", "starting_structure": "a calculated one from the Materials Project", "slab": {"atoms": 15, "thickness_A": 14.9, "surface_cell": {"a": 3.89, "b": 3.89, "gamma": 90.0}}}, "ground_state": {"method": "r²SCAN", "program": "dft", "energy_above_hull_meV_per_atom": 0, "magnetic_order": "none"}, "notes_on_the_results": {"notes": ["Another cut of this face gives 1.97 J/m²."]}, "run_times": {"this_property": ["The learned potential PET-OMat, first guess at the structure, which DFT may not use (5 atoms): 16 s on 4 vCPUs (AMD EPYC).", "The learned potential PET-OMat, screening and relaxations of candidate slabs, 3 runs (at most 112 atoms): from 32 s (1 face) to 2.2 min (12 faces) on 16 vCPUs, summing to 3.3 min.", "r²SCAN relaxation in a fixed cell, 5 runs (cell with vacuum): from 20 s (15 atoms, 100 k-points, 4 steps) to 2.0 min (30 atoms, 50 k-points, 5 steps) on 16 vCPUs (Intel Xeon), summing to 5.9 min.", "r²SCAN single point, 6 runs: from 29 s (10 atoms, 1,372 k-points) to 2.2 min (40 atoms, 84 k-points, cell with vacuum) on 16 vCPUs, summing to 6.7 min.", "r²SCAN single point, 4 runs: from 19 s (5 atoms, 14×14×14 k-mesh) to 1.9 min (5 atoms, 2,548 k-points) on 4 vCPUs (Intel Xeon), summing to 4.3 min.", "Together these used 4.5 vCPU-hours.", "These runs were for 5 cuts of its faces together."]}}